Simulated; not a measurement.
{"formula": "La7Sn", "space_group": "Fm-3m", "property": "plasma frequency and Fermi velocity", "method": {"name": "r²SCAN", "program": "The DFT code and BoltzTraP2 26.3.1", "known_error": "In our tests on 28 metals, its plasma frequencies missed the measured ones by 13% in the median and were mostly too high, most of all in the magnets Fe and FeSn, at 1.7 and 2.6 times the measured."}, "notes": ["BoltzTraP2 interpolated the bands from 1240 irreducible k-points. The sums over the Fermi surface are at 300 K, without spin–orbit coupling. The plasma frequency is Drude's, unscreened. All electrons are taken to have one mean free path λ, which isn't calculated. Correlations that make electrons heavier are left out."], "structure": {"cell": {"a": 10.271}, "sites": [["La", "4a", 0, 0, 0], ["La", "24d", 0, 0.25, 0.25], ["Sn", "4b", 0.5, 0.5, 0.5]], "relaxed_in": "r²SCAN", "starting_structure": "a calculated one from the Alexandria database"}, "values": {"plasma_frequency_eV": 3.19, "rms_fermi_velocity_1e5_m_per_s": 3.21, "resistivity_times_mean_free_path_1e-16_ohm_m2": 16.4}, "ground_state": {"method": "r²SCAN", "program": "dft", "energy_above_hull_meV_per_atom": 56, "magnetic_order": "none"}, "notes_on_the_results": {"notes": ["On their own k-mesh, these sums have 1.27 states per eV and atom at the Fermi level."]}, "run_times": {"this_property": ["r²SCAN single point with band energies, 3 runs (8 atoms, 6×6×6 k-mesh): from 15 s (bands at 20 k-points) to 34 s (bands at 84 k-points) on 4 vCPUs (AMD EPYC), summing to 69 s.", "r²SCAN single point with band energies, 8 runs (8 atoms, 6×6×6 k-mesh): from 14 s (bands at 195 k-points) to 43 s (bands at 1,240 k-points) on 16 vCPUs (AMD EPYC), summing to 2.9 min.", "BoltzTraP2, band interpolation and Boltzmann transport, 6 runs (8 atoms, 9 bands): from 4 s (20 irreducible k-points) to 29 s (1,240 irreducible k-points) on 4 vCPUs (Intel Xeon), summing to 58 s.", "Together these used 55 vCPU-minutes."]}}